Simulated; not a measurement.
{"formula": "Ti2CS", "space_group": "P6_3/mmc", "property": "sound speeds, the Debye temperature, and rough estimates of the thermal conductivity", "method": {"name": "Christoffel's equation for sound, starting from the crystal as relaxed in revTPSS", "program": "VASP 6.6.1", "run_in": "revTPSS", "by_quantity": ["Debye temperature, longitudinal speed of sound, transverse speed of sound: revTPSS, from the elastic constants"], "in_general": "The elastic constants, from strained cells in the ground state's own method, give the speeds and the Debye temperature. Cahill's model gives the conductivity of a glass, and Slack's formula a rough one for the crystal, with no scattering calculated and the anharmonicity guessed from Poisson's ratio. In our test on 51 measured crystals, with r²SCAN's elastic constants, Slack's was typically off by a factor of 2.6, either way. The ground state's own program gives the stresses. Our own scripts fit the elastic constants to them, and apply the published formulas."}, "structure": {"cell": {"a": 3.186, "c": 11.23}, "sites": [["Ti", "4f", "1/3", "2/3", 0.5991], ["C", "2a", 0, 0, 0], ["S", "2c", "1/3", "2/3", 0.25]], "relaxed_in": "revTPSS", "starting_structure": "a measured one from the Crystallography Open Database"}, "values": {"longitudinal_sound_speed_of_a_polycrystal_in_km/s": 8.97, "shear_sound_speed_of_a_polycrystal_in_km/s": 5.51, "Debye_mean_of_the_sound_speeds_in_km/s": 6.06, "highest_sound_speed_in_any_direction_in_km/s": 9.32, "lowest_sound_speed_in_any_direction_in_km/s": 5.13, "acoustic_impedance_of_a_polycrystal_in_MRayl": 42.2, "Debye_temperature_from_the_elastic_constants_in_K": 781, "least_lattice_thermal_conductivity_at_300_K_by_Cahill's_model_in_W/(m_K)": 1.48, "lattice_thermal_conductivity_at_300_K_by_Slack's_formula_in_W/(m_K)": null}, "notes_on_the_results": {"notes": ["Sound, from the elastic constants by VASP's revTPSS: in a polycrystal 8.97 km/s lengthwise and 5.51 in shear, from a bulk modulus of 188 GPa, a shear modulus of 143 GPa and a density of 4.70 g/cm³. Its acoustic impedance is 42.2 MRayl.", "The three waves' speeds in km/s are 8.59, 6.10 and 5.13 along a; 8.87, 6.10 and 6.10 along c. Over all directions they range from 5.13 to 9.32.", "Debye temperature: 781 K, from a mean speed of 6.06 km/s, which is over the single crystal's directions and weights the slowest waves most.", "Cahill's model gives 1.48 W/(m K) at 300 K for the conductivity that its lattice would have as a glass, which is roughly the least that it could have.", "In revTPSS it is a metal, whose electrons carry and scatter heat, so Slack's estimate is left out."]}, "run_times": {"this_calculation": ["The learned potential PET-OMat, finite-difference Hessian to precondition DFT's relaxation, 4 runs (8 atoms): 11 s each on 4 vCPUs (AMD EPYC), summing to 44 s.", "VASP, revTPSS relaxation in a fixed cell for the elastic constants, 2 runs (8 atoms, 2,646 k-points): 9.5 min (3 steps) and 11 min (4 steps) on 16 vCPUs.", "VASP, revTPSS relaxation in a fixed cell for the elastic constants, 2 runs (8 atoms, 2,646 k-points, 3 steps): 18 to 22 min each on 32 vCPUs (AMD EPYC).", "Together these used 26 vCPU-hours."]}}